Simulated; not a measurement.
{"formula": "LaInS3", "space_group": "P2_1/m", "property": "band gap", "method": {"name": "HSE06, without phonons or spin–orbit coupling, but for the values that name the coupling", "program": "dft", "known_error": "In our tests on 150 semiconductors to which it gave 1 to 4 eV, HSE06 missed the measured gap by 0.3 eV on average, and was up to about 1 eV too narrow in ionic ones."}, "notes": ["Coordinates of k are in the reciprocal axes of the conventional cell."], "values": {"band_gap_eV": 2.01, "gap_type": "indirect", "valence_top_at": "Γ", "conduction_bottom_at": "zone-boundary point k = (0.5, 0, −0.5)", "least_direct_gap_eV": 2.35, "least_direct_gap_at": "zone-boundary point k = (0.5, 0, −0.5)", "band_gap_with_spin_orbit_eV": 2.0}, "structure": {"cell": {"a": 7.648, "b": 4.003, "c": 7.898, "beta": 97.38}, "sites": [["La", "2e", 0.1285, 0.25, 0.2785], ["In", "2e", 0.6527, 0.25, 0.1601], ["S", "2e", 0.1227, 0.25, 0.8929], ["S", "2e", 0.5843, 0.25, 0.8311], ["S", "2e", 0.7988, 0.25, 0.4629]], "relaxed_in": "r²SCAN", "starting_structure": "a calculated one from the Alexandria database"}, "ground_state": {"method": "r²SCAN", "program": "dft", "energy_above_hull_meV_per_atom": 45, "band_gap_eV": 1.53, "magnetic_order": "none"}, "notes_on_the_results": {"notes": ["The gap with spin–orbit coupling is HSE06's, less the 0.01 eV that the coupling takes from the gap in r²SCAN on this structure.", "The remaining notes are on the crystal's structure and ground state.", "Another structure of this formula, one from OQMD in space group Pnma, lies 25 meV per atom below the crystal."]}, "run_times": {"this_property": ["HSE06 single point with band energies (10 atoms, 48 k-points, bands at 5 k-points): 19 s on 16 vCPUs (AMD EPYC).", "r²SCAN+SOC single point with band energies (10 atoms, 40 k-points, with a search for the band edges over many further k-points): 8 s on 16 vCPUs (AMD EPYC).", "Together these used 7.2 vCPU-minutes.", "Of these, the runs added for a study of the band edges with spin–orbit coupling (methods run: r²SCAN+SOC) used 2.1 vCPU-minutes.", "A calculation may also rest on runs that weren't added for it."]}}